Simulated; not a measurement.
{"material": "Rh₂Sb on GaN(0001)", "family": "contacts to nitride semiconductors", "design": {"semiconductor": "GaN", "face": "(0001)", "contact": "Rh2Sb"}, "name": "Rh₂Sb on GaN(0001)", "semiconductor": "GaN", "semiconductor_face": "(0001)", "contact": "Rh2Sb", "contact_structure": "relaxed from COD 7222905", "contact_space_group": "Pnma", "spin": "none, so any magnetic order is left out", "terminating_element": null, "segregated_element": null, "method": "Periodic cells of alternating semiconductor and contact, each with two interfaces and its own orientation of the contact, which takes the strain. The learned potential PET-MAD chose each cell's endings and arrangement. Our DFT code then relaxed all but the semiconductor's middle in r²SCAN (PAW, 480 eV). A barrier joins r²SCAN's Fermi level to the bulk's HSE06 band edges through the electrostatic potential in that middle, with spin–orbit coupling in the valence edge. It is the named face's, and the interface energy is the mean of that face's and the opposite one's. The interface energy is against the bulk semiconductor and the strained contact, whose strain energy is the learned potential's, at the chemical potentials given, which are in the middle of any range that is left free, and against the pure element for any added atoms. That with no reservoir has each cell at the potentials that favour it least, of those that the two crystals allow. A relaxation has settled once its forces are under 0.12 eV/Å and the next step promises under 0.03 eV, or once they are under 0.35 eV/Å and two steps have gained under 0.03 eV.", "check_against_measurements": {"summary": "This method failed its comparison with measurements on such contacts. Against published electron barriers of 13 contacts on GaN and AlN, it was 1.16 eV off (root mean square), though studies of n-type and p-type layers differ by more than that among themselves. Within one study, the difference between two contacts was 1.00 eV off, which is worse than the 0.42 eV of predicting none. AlGaN₂, BN, most compounds and interface energies are unchecked. That comparison came before the search was made to favour stoichiometric faces, and a rerun of most of its cases was still worse than predicting none. The calculated gaps of GaN and AlN are 3.15 and 5.61 eV, against a measured 3.43 (Liu et al., MRS Proceedings) and 6.02 (Physical Review B 82, 075208, 2010). So these values are this method's, and aren't known to be a real contact's.", "properties": {}}, "notes": ["on this polar face the barrier is rough, as the potential's slope in the semiconductor's middle is followed in a straight line to the face", "every interface is clean and at 0 K; the search lets the outer 3 to 4 Å of each crystal mix, which for a reactive metal can take up most or all of the contact, as that may be only 11 Å thick", "the search is short and can miss the lowest arrangement, and the barriers have no image lowering or band bending", "the k-mesh is shifted to leave out the zone's centre, so states at a band's very edge aren't sampled; a negative barrier means that the Fermi level lies in the band, and its size is rough", "VASP supplied the band edges' small steps from the k-mesh to the true extrema, and the spin–orbit shift", "in choosing the cells, any more or less N than a stoichiometric face has was priced at whichever end of the semiconductor's range of chemical potentials favours it least", "the search could add or remove outer atoms, so the element that meets the contact needn't be the one that usually ends this face"], "electron_barrier_eV": 0.88, "hole_barrier_eV": 2.27, "hse06_band_gap_eV": 3.15, "interface_energy_J_per_m2": 1.75, "interface_energy_with_no_reservoir_J_per_m2": 1.92, "values_are": "means over the cells", "cells_without_a_result": 0, "barrier_standard_error_eV": 0.2, "barrier_standard_error_is": "from these cells' scatter", "chemical_potentials_against_the_elements_eV": {"Ga": -0.65, "N": -0.65, "Rh": -0.28, "Sb": -0.55}, "cells": [{"contact_face": "(001)", "contact_strains_percent": [1.9, -4.8], "area_angstrom2": 70.4, "formula": "Ga72N72Rh42Sb24", "electron_barrier_eV": 0.69, "hole_barrier_eV": 2.47, "interface_energy_J_per_m2": 1.81, "rough_electron_barrier_at_the_opposite_face_eV": 2.21, "k_mesh": [6, 2, 1], "largest_force_eV_per_angstrom": 0.073, "relaxation_settled": true, "thickest_mixed_layer_angstrom": 0.0, "contact_atoms": 66, "contact_atoms_over_3.6_angstrom_from_the_semiconductors": 51, "structure_from_the_learned_potential": {"lattice_angstrom": [[0.0, 5.523, 0.0], [-12.754, 0.0, 0.0], [2.663, -1.361, 39.427]], "species": ["Rh", "Rh", "Rh", "Rh", "Rh", "Rh", "Sb", "Sb", "Sb", "Rh", "Rh", "Rh", "Rh", "Rh", "Sb", "Sb", "Sb", "N", "N", "N", "N", "N", "N", "N", "N", "Ga", "Ga", "Ga", "Ga", "Ga", "Ga", "Ga", "Ga", "N", "N", "N", "N", "N", "N", "N", "N", "Ga", "Ga", "Ga", "Ga", "Ga", "Ga", "Ga", "Ga", "N", "N", "N", "N", "N", "N", "N", "N", "Ga", "Ga", "Ga", "Ga", "Ga", "Ga", "Ga", "Ga", "N", "N", "N", "N", "N", "N", "N", "N", "Ga", "Ga", "Ga", "Ga", "Ga", "Ga", "Ga", "Ga", "N", "N", "N", "N", "N", "N", "N", "N", "Ga", "Ga", "Ga", "Ga", "Ga", "Ga", "Ga", "Ga", "N", "N", "N", "N", "N", "N", "N", "N", "Ga", "Ga", "Ga", "Ga", "Ga", "Ga", "Ga", "Ga", "N", "N", "N", "N", "N", "N", "N", "N", "Ga", "Ga", "Ga", "Ga", "Ga", "Ga", "Ga", "Ga", "N", "N", "N", "N", "N", "N", "N", "N", "Ga", "Ga", "Ga", "Ga", "Ga", "Ga", "Ga", "Ga", "N", "N", "N", "N", "N", "N", "N", "N", "Ga", "Ga", "Ga", "Ga", "Ga", "Ga", "Ga", "Ga", "Rh", "Sb", "Sb", "Sb", "Rh", "Rh", "Rh", "Rh", "Rh", "Rh", "Sb", "Sb", "Sb", "Rh", "Rh", "Rh", "Rh", "Rh", "Rh", "Sb", "Sb", "Sb", "Rh", "Rh", "Rh", "Rh", "Rh", "Rh", "Sb", "Sb", "Sb", "Rh", "Rh", "Rh", "Rh", "Rh", "Rh", "Sb", "Sb", "Sb", "Rh", "Rh", "Rh", "Rh", "Rh", "Rh", "Sb", "Sb", "Sb"], "cartesian_positions_angstrom": [[-3.182, 3.866, -15.758], [-7.434, 3.825, -15.67], [-11.686, 3.823, -15.669], [-7.433, 1.084, -15.169], [-11.691, 1.081, -15.17], [-3.186, 1.175, -14.955], [-9.566, 2.406, -14.222], [-5.313, 2.406, -14.165], [-1.059, 2.405, -14.168], [-1.047, 4.976, -14.087], [-5.323, 4.975, -14.089], [-9.559, 5.03, -13.882], [-11.615, 2.766, -12.772], [-7.518, 2.764, -12.773], [-3.185, 5.162, -12.776], [-7.303, 0.065, -12.602], [-11.82, 0.064, -12.601], [-3.185, 5.512, -10.728], [-7.952, 2.769, -10.688], [-11.173, 2.769, -10.687], [-6.469, 0.008, -10.63], [-12.656, 0.008, -10.629], [-4.796, 2.748, -10.682], [-1.575, 2.748, -10.678], [-9.564, 5.505, -10.606], [-9.562, 1.817, -10.127], [-3.185, 1.915, -10.14], [-4.836, 4.545, -10.11], [-1.534, 4.546, -10.109], [-6.347, 1.878, -10.045], [-0.023, 1.878, -10.044], [-8.043, 4.56, -9.953], [-11.083, 4.56, -9.952], [-4.786, 4.618, -8.133], [-1.586, 4.619, -8.132], [-9.563, 1.849, -8.111], [-3.186, 1.839, -8.129], [-6.383, 1.839, -8.076], [-12.744, 1.839, -8.075], [-7.97, 4.588, -8.025], [-11.157, 4.588, -8.024], [-4.773, 2.765, -7.496], [-1.6, 2.766, -7.496], [-9.563, 0.017, -7.446], [-3.187, 0.012, -7.501], [-6.366, 0.003, -7.457], [-0.007, 0.003, -7.456], [-7.975, 2.742, -7.441], [-11.151, 2.742, -7.44], [-9.564, 0.005, -5.49], [-11.157, 2.756, -5.487], [-6.369, -0.002, -5.5], [-7.971, 2.756, -5.488], [-3.187, 0.001, -5.528], [-4.78, 2.764, -5.521], [-0.006, -0.002, -5.499], [-1.595, 2.764, -5.521], [-11.16, 4.603, -4.872], [-0.006, 1.842, -4.874], [-7.967, 4.603, -4.872], [-9.564, 1.841, -4.86], [-4.774, 4.6, -4.878], [-6.368, 1.842, -4.874], [-1.6, 4.6, -4.878], [-3.187, 1.842, -4.886], [-11.16, 4.602, -2.917], [0.0, 1.841, -2.917], [-7.971, 4.602, -2.917], [-9.565, 1.841, -2.917], [-4.783, 4.602, -2.917], [-6.377, 1.841, -2.917], [-1.594, 4.602, -2.917], [-3.188, 1.841, -2.917], [-9.565, 0.0, -2.277], [-11.16, 2.761, -2.277], [-6.377, 0.0, -2.277], [-7.971, 2.761, -2.277], [-3.188, 0.0, -2.277], [-4.783, 2.761, -2.277], [0.0, 0.0, -2.277], [-1.594, 2.761, -2.277], [-9.565, 0.0, -0.32], [-11.16, 2.761, -0.32], [-6.377, 0.0, -0.32], [-7.971, 2.761, -0.32], [-3.188, 0.0, -0.32], [-4.783, 2.761, -0.32], [0.0, 0.0, -0.32], [-1.594, 2.761, -0.32], [-11.16, 4.602, 0.32], [0.0, 1.841, 0.32], [-7.971, 4.602, 0.32], [-9.565, 1.841, 0.32], [-4.783, 4.602, 0.32], [-6.377, 1.841, 0.32], [-1.594, 4.602, 0.32], [-3.188, 1.841, 0.32], [-11.16, 4.602, 2.277], [0.0, 1.841, 2.277], [-7.971, 4.602, 2.277], [-9.565, 1.841, 2.277], [-4.783, 4.602, 2.277], [-6.377, 1.841, 2.277], [-1.594, 4.602, 2.277], [-3.188, 1.841, 2.277], [-9.565, 0.0, 2.917], [-11.16, 2.761, 2.917], [-6.377, 0.0, 2.917], [-7.971, 2.761, 2.917], [-3.188, 0.0, 2.917], [-4.783, 2.761, 2.917], [0.0, 0.0, 2.917], [-1.594, 2.761, 2.917], [-9.557, -0.002, 4.872], [-11.16, 2.757, 4.879], [-6.373, -0.001, 4.878], [-7.962, 2.762, 4.88], [-3.194, -0.001, 4.878], [-4.783, 2.762, 4.894], [-0.01, -0.002, 4.872], [-1.606, 2.762, 4.88], [-11.16, 4.611, 5.475], [-0.013, 1.84, 5.489], [-7.962, 4.603, 5.503], [-9.554, 1.84, 5.489], [-4.783, 4.609, 5.517], [-6.375, 1.832, 5.516], [-1.604, 4.603, 5.504], [-3.191, 1.831, 5.516], [-11.161, 4.619, 7.43], [-7.964, 4.604, 7.469], [-1.605, 4.602, 7.47], [-4.784, 4.614, 7.489], [-9.55, 1.84, 7.458], [-0.018, 1.841, 7.457], [-3.19, 1.82, 7.496], [-6.378, 1.819, 7.496], [-11.161, 2.774, 7.981], [-4.784, 2.773, 8.061], [-7.961, 2.776, 8.082], [-1.608, 2.775, 8.085], [-9.563, 5.513, 8.076], [-0.006, 5.514, 8.076], [-6.383, 5.495, 8.158], [-3.184, 5.496, 8.159], [-11.164, 2.787, 9.939], [-4.787, 2.785, 10.019], [-9.578, 5.526, 10.031], [0.006, 5.527, 10.03], [-7.948, 2.774, 10.074], [-1.626, 2.772, 10.079], [-6.414, 5.48, 10.163], [-3.158, 5.477, 10.162], [-6.359, 1.824, 10.551], [-3.215, 1.822, 10.563], [0.002, 1.856, 10.533], [-9.574, 1.854, 10.531], [-11.164, 4.634, 10.697], [-4.785, 4.577, 10.921], [-8.051, 4.588, 10.929], [-1.52, 4.588, 10.93], [-11.146, 2.828, 12.408], [-4.763, 1.587, 13.064], [-9.012, 1.483, 13.232], [-0.52, 1.48, 13.236], [-0.666, 4.403, 13.318], [-8.867, 4.403, 13.328], [-4.768, 4.415, 13.44], [-6.845, 0.858, 14.504], [-2.685, 0.856, 14.508], [-11.141, 0.824, 14.595], [-11.139, 3.816, 14.784], [-6.872, 3.785, 14.805], [-2.658, 3.786, 14.798], [-4.764, 2.441, 15.649], [-9.014, 2.484, 15.679], [-0.515, 2.49, 15.676], [-8.996, 5.225, 16.291], [-4.77, 5.218, 16.282], [-0.535, 5.231, 16.286], [-6.891, 1.032, 17.134], [-11.139, 1.04, 17.165], [-2.65, 1.036, 17.132], [-6.882, 3.602, 17.432], [-11.14, 3.61, 17.42], [-2.654, 3.607, 17.422], [-9.007, 1.704, 18.548], [-0.523, 1.714, 18.53], [-4.773, 1.698, 18.539], [-9.012, 4.27, 18.826], [-0.519, 4.279, 18.81], [-4.769, 4.269, 18.832], [-6.894, 0.07, 19.66], [-11.142, 0.073, 19.651], [-2.647, 0.078, 19.647], [-6.893, 2.828, 20.352], [-11.141, 2.831, 20.315], [-2.651, 2.832, 20.316], [-9.025, 1.507, 21.182], [-0.52, 1.524, 21.153], [-4.765, 1.506, 21.179], [-8.99, 4.458, 21.46], [-0.518, 4.498, 21.434], [-4.797, 4.46, 21.464], [-6.895, 0.862, 22.577], [-11.158, 0.868, 22.59], [-2.634, 0.869, 22.593], [-6.895, 3.79, 22.907], [-11.142, 3.804, 22.77], [-2.647, 3.805, 22.771]]}, "structure_relaxed_in_r2scan": {"lattice_angstrom": [[0.0, 5.523, 0.0], [-12.754, 0.0, 0.0], [2.669, -1.364, 39.506]], "species": ["Rh", "Rh", "Rh", "Rh", "Rh", "Rh", "Sb", "Sb", "Sb", "Rh", "Rh", "Rh", "Rh", "Rh", "Sb", "Sb", "Sb", "N", "N", "N", "N", "N", "N", "N", "N", "Ga", "Ga", "Ga", "Ga", "Ga", "Ga", "Ga", "Ga", "N", "N", "N", "N", "N", "N", "N", "N", "Ga", "Ga", "Ga", "Ga", "Ga", "Ga", "Ga", "Ga", "N", "N", "N", "N", "N", "N", "N", "N", "Ga", "Ga", "Ga", "Ga", "Ga", "Ga", "Ga", "Ga", "N", "N", "N", "N", "N", "N", "N", "N", "Ga", "Ga", "Ga", "Ga", "Ga", "Ga", "Ga", "Ga", "N", "N", "N", "N", "N", "N", "N", "N", "Ga", "Ga", "Ga", "Ga", "Ga", "Ga", "Ga", "Ga", "N", "N", "N", "N", "N", "N", "N", "N", "Ga", "Ga", "Ga", "Ga", "Ga", "Ga", "Ga", "Ga", "N", "N", "N", "N", "N", "N", "N", "N", "Ga", "Ga", "Ga", "Ga", "Ga", "Ga", "Ga", "Ga", "N", "N", "N", "N", "N", "N", "N", "N", "Ga", "Ga", "Ga", "Ga", "Ga", "Ga", "Ga", "Ga", "N", "N", "N", "N", "N", "N", "N", "N", "Ga", "Ga", "Ga", "Ga", "Ga", "Ga", "Ga", "Ga", "Rh", "Sb", "Sb", "Sb", "Rh", "Rh", "Rh", "Rh", "Rh", "Rh", "Sb", "Sb", "Sb", "Rh", "Rh", "Rh", "Rh", "Rh", "Rh", "Sb", "Sb", "Sb", "Rh", "Rh", "Rh", "Rh", "Rh", "Rh", "Sb", "Sb", "Sb", "Rh", "Rh", "Rh", "Rh", "Rh", "Rh", "Sb", "Sb", "Sb", "Rh", "Rh", "Rh", "Rh", "Rh", "Rh", "Sb", "Sb", "Sb"], "cartesian_positions_angstrom": [[-3.187, 3.796, -15.815], [-7.439, 3.802, -15.724], [-11.684, 3.803, -15.722], [-7.433, 1.055, -15.098], [-11.694, 1.056, -15.099], [-3.186, 1.107, -14.88], [-9.564, 2.415, -14.237], [-5.304, 2.344, -14.19], [-1.069, 2.344, -14.191], [-1.031, 4.875, -14.07], [-5.342, 4.874, -14.068], [-9.564, 4.997, -13.902], [-11.629, 2.821, -12.791], [-7.499, 2.822, -12.792], [-3.186, 5.143, -12.763], [-7.299, 0.048, -12.576], [-11.827, 0.049, -12.576], [-3.187, 5.508, -10.745], [-7.954, 2.786, -10.696], [-11.175, 2.786, -10.695], [-6.481, 0.019, -10.635], [-12.648, 0.019, -10.635], [-4.796, 2.755, -10.693], [-1.579, 2.755, -10.692], [-9.565, 5.524, -10.609], [-9.565, 1.837, -10.129], [-3.188, 1.925, -10.144], [-4.841, 4.548, -10.111], [-1.534, 4.548, -10.11], [-6.356, 1.894, -10.052], [-0.02, 1.894, -10.052], [-8.053, 4.563, -9.942], [-11.077, 4.563, -9.941], [-4.79, 4.622, -8.14], [-1.586, 4.622, -8.139], [-9.565, 1.858, -8.112], [-3.188, 1.841, -8.135], [-6.386, 1.845, -8.082], [-12.744, 1.845, -8.082], [-7.974, 4.595, -8.022], [-11.155, 4.595, -8.021], [-4.776, 2.766, -7.5], [-1.6, 2.766, -7.5], [-9.565, 0.027, -7.442], [-3.188, 0.014, -7.503], [-6.366, 0.01, -7.457], [-0.01, 0.01, -7.457], [-7.976, 2.746, -7.437], [-11.153, 2.746, -7.437], [-9.565, 0.008, -5.489], [-11.159, 2.758, -5.486], [-6.37, 0.002, -5.5], [-7.971, 2.758, -5.486], [-3.188, 0.002, -5.529], [-4.779, 2.768, -5.525], [-0.006, 0.002, -5.5], [-1.597, 2.768, -5.525], [-11.162, 4.606, -4.875], [-0.009, 1.845, -4.877], [-7.968, 4.606, -4.875], [-9.565, 1.844, -4.861], [-4.776, 4.603, -4.881], [-6.368, 1.845, -4.877], [-1.601, 4.603, -4.881], [-3.188, 1.844, -4.889], [-11.16, 4.602, -2.917], [0.0, 1.841, -2.917], [-7.971, 4.602, -2.917], [-9.565, 1.841, -2.917], [-4.783, 4.602, -2.917], [-6.377, 1.841, -2.917], [-1.594, 4.602, -2.917], [-3.188, 1.841, -2.917], [-9.565, 0.0, -2.277], [-11.16, 2.761, -2.277], [-6.377, 0.0, -2.277], [-7.971, 2.761, -2.277], [-3.188, 0.0, -2.277], [-4.783, 2.761, -2.277], [0.0, 0.0, -2.277], [-1.594, 2.761, -2.277], [-9.565, 0.0, -0.32], [-11.16, 2.761, -0.32], [-6.377, 0.0, -0.32], [-7.971, 2.761, -0.32], [-3.188, 0.0, -0.32], [-4.783, 2.761, -0.32], [0.0, 0.0, -0.32], [-1.594, 2.761, -0.32], [-11.16, 4.602, 0.32], [0.0, 1.841, 0.32], [-7.971, 4.602, 0.32], [-9.565, 1.841, 0.32], [-4.783, 4.602, 0.32], [-6.377, 1.841, 0.32], [-1.594, 4.602, 0.32], [-3.188, 1.841, 0.32], [-11.16, 4.602, 2.277], [0.0, 1.841, 2.277], [-7.971, 4.602, 2.277], [-9.565, 1.841, 2.277], [-4.783, 4.602, 2.277], [-6.377, 1.841, 2.277], [-1.594, 4.602, 2.277], [-3.188, 1.841, 2.277], [-9.565, 0.0, 2.917], [-11.16, 2.761, 2.917], [-6.377, 0.0, 2.917], [-7.971, 2.761, 2.917], [-3.188, 0.0, 2.917], [-4.783, 2.761, 2.917], [0.0, 0.0, 2.917], [-1.594, 2.761, 2.917], [-9.557, -0.0, 4.868], [-11.161, 2.758, 4.877], [-6.375, 0.002, 4.878], [-7.961, 2.764, 4.877], [-3.192, 0.002, 4.878], [-4.784, 2.764, 4.894], [-0.011, -0.0, 4.868], [-1.607, 2.764, 4.877], [-11.161, 4.614, 5.472], [-0.016, 1.84, 5.486], [-7.964, 4.605, 5.504], [-9.553, 1.84, 5.485], [-4.784, 4.612, 5.514], [-6.376, 1.834, 5.518], [-1.604, 4.604, 5.505], [-3.191, 1.834, 5.518], [-11.162, 4.624, 7.417], [-7.966, 4.607, 7.465], [-1.604, 4.606, 7.467], [-4.784, 4.623, 7.48], [-9.548, 1.842, 7.442], [-0.024, 1.842, 7.443], [-3.19, 1.825, 7.492], [-6.38, 1.825, 7.493], [-11.162, 2.774, 7.966], [-4.784, 2.782, 8.062], [-7.967, 2.779, 8.089], [-1.605, 2.778, 8.094], [-9.569, 5.518, 8.081], [-0.001, 5.518, 8.081], [-6.386, 5.497, 8.158], [-3.183, 5.499, 8.161], [-11.164, 2.782, 9.894], [-4.788, 2.794, 10.01], [-9.585, 5.529, 10.028], [0.014, 5.53, 10.027], [-7.958, 2.78, 10.074], [-1.618, 2.778, 10.08], [-6.41, 5.479, 10.155], [-3.16, 5.478, 10.154], [-6.361, 1.826, 10.535], [-3.216, 1.825, 10.557], [0.022, 1.863, 10.548], [-9.595, 1.862, 10.547], [-11.164, 4.604, 10.714], [-4.784, 4.579, 10.928], [-8.063, 4.6, 10.924], [-1.509, 4.599, 10.922], [-11.146, 2.904, 12.507], [-4.753, 1.543, 13.075], [-9.032, 1.466, 13.227], [-0.497, 1.462, 13.233], [-0.663, 4.405, 13.318], [-8.873, 4.408, 13.329], [-4.767, 4.442, 13.449], [-6.866, 0.805, 14.504], [-2.657, 0.801, 14.515], [-11.14, 0.785, 14.632], [-11.14, 3.8, 14.888], [-6.875, 3.762, 14.834], [-2.654, 3.758, 14.827], [-4.764, 2.401, 15.58], [-8.998, 2.441, 15.652], [-0.53, 2.444, 15.657], [-9.009, 5.191, 16.367], [-4.77, 5.204, 16.33], [-0.517, 5.192, 16.366], [-6.891, 1.038, 17.157], [-11.137, 1.038, 17.218], [-2.645, 1.037, 17.157], [-6.881, 3.597, 17.459], [-11.141, 3.593, 17.493], [-2.655, 3.6, 17.453], [-9.002, 1.741, 18.58], [-0.527, 1.742, 18.568], [-4.767, 1.737, 18.551], [-9.004, 4.278, 18.896], [-0.525, 4.277, 18.887], [-4.771, 4.276, 18.888], [-6.884, 0.107, 19.657], [-11.148, 0.098, 19.67], [-2.644, 0.105, 19.647], [-6.891, 2.872, 20.463], [-11.15, 2.85, 20.41], [-2.642, 2.861, 20.403], [-9.017, 1.513, 21.218], [-0.522, 1.498, 21.198], [-4.766, 1.512, 21.202], [-9.002, 4.495, 21.534], [-0.523, 4.497, 21.532], [-4.781, 4.494, 21.53], [-6.888, 0.841, 22.655], [-11.131, 0.838, 22.666], [-2.662, 0.833, 22.666], [-6.892, 3.796, 22.965], [-11.14, 3.79, 22.849], [-2.651, 3.785, 22.852]]}}, {"contact_face": "(011)", "contact_strains_percent": [6.3, -4.8], "area_angstrom2": 52.8, "formula": "Ga54N54Rh28Sb16", "electron_barrier_eV": 1.08, "hole_barrier_eV": 2.08, "interface_energy_J_per_m2": 1.69, "rough_electron_barrier_at_the_opposite_face_eV": 1.88, "k_mesh": [6, 4, 1], "largest_force_eV_per_angstrom": 0.058, "relaxation_settled": true, "thickest_mixed_layer_angstrom": 0.0, "contact_atoms": 44, "contact_atoms_over_3.6_angstrom_from_the_semiconductors": 30, "structure_from_the_learned_potential": {"lattice_angstrom": [[0.0, 5.523, 0.0], [-9.565, 0.0, 0.0], [4.801, 1.338, 37.86]], "species": ["Rh", "Rh", "Rh", "Rh", "Rh", "Sb", "Sb", "Rh", "Sb", "Sb", "Rh", "Rh", "N", "N", "N", "N", "N", "N", "Ga", "Ga", "Ga", "Ga", "Ga", "Ga", "N", "N", "N", "N", "N", "N", "Ga", "Ga", "Ga", "Ga", "Ga", "Ga", "N", "N", "N", "N", "N", "N", "Ga", "Ga", "Ga", "Ga", "Ga", "Ga", "N", "N", "N", "N", "N", "N", "Ga", "Ga", "Ga", "Ga", "Ga", "Ga", "N", "N", "N", "N", "N", "N", "Ga", "Ga", "Ga", "Ga", "Ga", "Ga", "N", "N", "N", "N", "N", "N", "Ga", "Ga", "Ga", "Ga", "Ga", "Ga", "N", "N", "N", "N", "N", "N", "Ga", "Ga", "Ga", "Ga", "Ga", "Ga", "N", "N", "N", "N", "N", "N", "Ga", "Ga", "Ga", "Ga", "Ga", "Ga", "N", "N", "N", "N", "N", "N", "Ga", "Ga", "Ga", "Ga", "Ga", "Ga", "Rh", "Sb", "Rh", "Sb", "Sb", "Sb", "Rh", "Rh", "Rh", "Rh", "Rh", "Rh", "Rh", "Rh", "Sb", "Sb", "Sb", "Sb", "Rh", "Rh", "Rh", "Rh", "Rh", "Rh", "Rh", "Rh", "Sb", "Sb", "Sb", "Sb", "Rh", "Rh"], "cartesian_positions_angstrom": [[-5.814, 1.613, -15.318], [-1.182, 4.681, -15.078], [-0.27, 1.908, -15.15], [-5.207, 4.382, -15.032], [-7.919, 5.506, -14.106], [-2.973, 2.86, -13.81], [-7.773, 2.901, -13.741], [-3.167, 5.305, -12.862], [-5.765, 0.19, -12.726], [-0.528, 0.298, -12.712], [-5.27, 2.76, -12.742], [-0.767, 2.893, -12.606], [-3.177, 5.495, -10.723], [-4.811, 2.748, -10.679], [-6.337, -0.0, -10.664], [-1.55, 2.766, -10.632], [-0.026, 0.02, -10.642], [-7.996, 2.752, -10.667], [-3.181, 1.83, -10.15], [-7.968, 4.568, -10.128], [-6.417, 1.87, -10.05], [-4.742, 4.571, -10.035], [-1.617, 4.586, -10.021], [-9.532, 1.869, -9.983], [-3.187, 1.837, -8.146], [-7.967, 4.614, -8.131], [-4.775, 4.6, -8.089], [-1.596, 4.604, -8.074], [-6.376, 1.84, -8.086], [0.001, 1.838, -8.04], [-7.963, 2.776, -7.464], [-4.772, 2.751, -7.476], [-1.608, 2.755, -7.463], [-6.38, 5.522, -7.473], [-3.187, 0.014, -7.463], [-9.554, 5.516, -7.456], [-6.376, -0.002, -5.512], [-7.968, 2.768, -5.505], [-3.188, 0.006, -5.507], [-4.779, 2.759, -5.513], [0.003, -0.005, -5.501], [-1.598, 2.759, -5.505], [-7.967, 4.604, -4.868], [0.002, 1.841, -4.877], [-4.781, 4.601, -4.877], [-6.375, 1.84, -4.877], [-1.594, 4.601, -4.874], [-3.189, 1.843, -4.869], [-7.971, 4.602, -2.917], [0.0, 1.841, -2.917], [-4.783, 4.602, -2.917], [-6.377, 1.841, -2.917], [-1.594, 4.602, -2.917], [-3.188, 1.841, -2.917], [-6.377, 0.0, -2.277], [-7.971, 2.761, -2.277], [-3.188, 0.0, -2.277], [-4.783, 2.761, -2.277], [0.0, 0.0, -2.277], [-1.594, 2.761, -2.277], [-6.377, 0.0, -0.32], [-7.971, 2.761, -0.32], [-3.188, 0.0, -0.32], [-4.783, 2.761, -0.32], [0.0, 0.0, -0.32], [-1.594, 2.761, -0.32], [-7.971, 4.602, 0.32], [0.0, 1.841, 0.32], [-4.783, 4.602, 0.32], [-6.377, 1.841, 0.32], [-1.594, 4.602, 0.32], [-3.188, 1.841, 0.32], [-7.971, 4.602, 2.277], [0.0, 1.841, 2.277], [-4.783, 4.602, 2.277], [-6.377, 1.841, 2.277], [-1.594, 4.602, 2.277], [-3.188, 1.841, 2.277], [-6.377, 0.0, 2.917], [-7.971, 2.761, 2.917], [-3.188, 0.0, 2.917], [-4.783, 2.761, 2.917], [0.0, 0.0, 2.917], [-1.594, 2.761, 2.917], [-6.379, 0.002, 4.886], [-7.966, 2.761, 4.871], [-3.196, -0.006, 4.874], [-4.793, 2.761, 4.878], [0.004, -0.001, 4.874], [-1.591, 2.762, 4.881], [-7.971, 4.594, 5.509], [0.015, 1.84, 5.5], [-4.79, 4.598, 5.514], [-6.384, 1.842, 5.526], [-1.593, 4.613, 5.495], [-3.197, 1.839, 5.48], [-9.54, 1.843, 7.46], [-3.197, 1.835, 7.434], [-6.393, 1.844, 7.499], [-1.591, 4.626, 7.462], [-4.795, 4.591, 7.49], [-7.979, 4.584, 7.468], [-1.592, 2.757, 7.997], [-6.41, -0.005, 8.1], [0.024, 0.012, 8.092], [-3.2, 0.011, 8.064], [-7.978, 2.773, 8.178], [-4.776, 2.733, 8.105], [-1.598, 2.781, 9.921], [-6.427, -0.028, 10.054], [-9.547, 0.023, 10.065], [-3.211, 0.007, 10.075], [-4.738, 2.703, 10.08], [-7.995, 2.767, 10.176], [-8.003, 4.621, 10.916], [-1.594, 4.594, 10.499], [-4.812, 4.576, 10.546], [-0.086, 1.861, 10.742], [-3.096, 1.851, 10.781], [-6.373, 1.805, 10.778], [-1.56, 2.058, 12.915], [-5.652, 4.119, 13.082], [-6.213, 1.348, 13.188], [-1.154, 4.826, 13.139], [-8.626, 1.942, 13.785], [-3.78, 1.481, 14.094], [-8.125, 4.728, 13.659], [-3.385, 4.077, 14.425], [-1.573, 0.607, 15.415], [-6.117, 2.974, 15.416], [-0.617, 3.391, 15.385], [-5.555, 5.66, 15.626], [-8.29, 1.358, 16.364], [-3.658, 2.169, 16.68], [-7.987, 4.332, 16.553], [-3.296, 4.777, 16.88], [-1.037, 2.039, 17.624], [-5.999, 1.536, 17.791], [-0.672, 4.965, 17.796], [-5.684, 4.103, 18.037], [-8.358, 2.992, 18.861], [-3.779, 0.629, 19.041], [-2.772, 3.374, 19.096], [-7.799, 5.772, 19.203], [-0.838, 1.373, 20.164], [-5.91, 2.125, 20.346], [-0.616, 4.321, 20.339], [-5.454, 4.76, 20.527], [-3.242, 2.013, 21.261], [-8.116, 1.504, 21.644], [-2.909, 4.941, 21.516], [-7.844, 4.068, 21.519]]}, "structure_relaxed_in_r2scan": {"lattice_angstrom": [[0.0, 5.523, 0.0], [-9.565, 0.0, 0.0], [4.774, 1.369, 37.851]], "species": ["Rh", "Rh", "Rh", "Rh", "Rh", "Sb", "Sb", "Rh", "Sb", "Sb", "Rh", "Rh", "N", "N", "N", "N", "N", "N", "Ga", "Ga", "Ga", "Ga", "Ga", "Ga", "N", "N", "N", "N", "N", "N", "Ga", "Ga", "Ga", "Ga", "Ga", "Ga", "N", "N", "N", "N", "N", "N", "Ga", "Ga", "Ga", "Ga", "Ga", "Ga", "N", "N", "N", "N", "N", "N", "Ga", "Ga", "Ga", "Ga", "Ga", "Ga", "N", "N", "N", "N", "N", "N", "Ga", "Ga", "Ga", "Ga", "Ga", "Ga", "N", "N", "N", "N", "N", "N", "Ga", "Ga", "Ga", "Ga", "Ga", "Ga", "N", "N", "N", "N", "N", "N", "Ga", "Ga", "Ga", "Ga", "Ga", "Ga", "N", "N", "N", "N", "N", "N", "Ga", "Ga", "Ga", "Ga", "Ga", "Ga", "N", "N", "N", "N", "N", "N", "Ga", "Ga", "Ga", "Ga", "Ga", "Ga", "Rh", "Sb", "Rh", "Sb", "Sb", "Sb", "Rh", "Rh", "Rh", "Rh", "Rh", "Rh", "Rh", "Rh", "Sb", "Sb", "Sb", "Sb", "Rh", "Rh", "Rh", "Rh", "Rh", "Rh", "Rh", "Rh", "Sb", "Sb", "Sb", "Sb", "Rh", "Rh"], "cartesian_positions_angstrom": [[-5.856, 1.59, -15.318], [-1.235, 4.67, -15.038], [-0.224, 1.911, -15.141], [-5.166, 4.364, -15.015], [-7.881, 5.472, -14.075], [-2.913, 2.88, -13.738], [-7.745, 2.885, -13.75], [-3.16, 5.327, -12.861], [-5.744, 0.202, -12.699], [-0.488, 0.261, -12.689], [-5.263, 2.771, -12.751], [-0.658, 2.85, -12.574], [-3.182, 5.496, -10.731], [-4.816, 2.752, -10.675], [-6.335, 0.006, -10.663], [-1.564, 2.769, -10.647], [-0.035, 0.015, -10.625], [-8.022, 2.761, -10.695], [-3.191, 1.832, -10.148], [-7.97, 4.572, -10.131], [-6.426, 1.88, -10.062], [-4.745, 4.569, -10.026], [-1.63, 4.581, -10.013], [-9.551, 1.867, -9.979], [-3.191, 1.838, -8.144], [-7.971, 4.611, -8.137], [-4.779, 4.602, -8.084], [-1.602, 4.603, -8.07], [-6.387, 1.845, -8.096], [-0.004, 1.839, -8.041], [-7.97, 2.776, -7.462], [-4.78, 2.75, -7.477], [-1.613, 2.753, -7.458], [-6.386, 5.526, -7.476], [-3.191, 0.014, -7.457], [-9.558, 5.515, -7.456], [-6.38, 0.0, -5.515], [-7.971, 2.767, -5.504], [-3.191, 0.005, -5.504], [-4.783, 2.759, -5.514], [0.002, -0.005, -5.501], [-1.602, 2.76, -5.502], [-7.97, 4.604, -4.869], [-0.001, 1.842, -4.877], [-4.786, 4.602, -4.878], [-6.378, 1.842, -4.877], [-1.596, 4.602, -4.873], [-3.193, 1.843, -4.868], [-7.971, 4.602, -2.917], [0.0, 1.841, -2.917], [-4.783, 4.602, -2.917], [-6.377, 1.841, -2.917], [-1.594, 4.602, -2.917], [-3.188, 1.841, -2.917], [-6.377, 0.0, -2.277], [-7.971, 2.761, -2.277], [-3.188, 0.0, -2.277], [-4.783, 2.761, -2.277], [0.0, 0.0, -2.277], [-1.594, 2.761, -2.277], [-6.377, 0.0, -0.32], [-7.971, 2.761, -0.32], [-3.188, 0.0, -0.32], [-4.783, 2.761, -0.32], [0.0, 0.0, -0.32], [-1.594, 2.761, -0.32], [-7.971, 4.602, 0.32], [0.0, 1.841, 0.32], [-4.783, 4.602, 0.32], [-6.377, 1.841, 0.32], [-1.594, 4.602, 0.32], [-3.188, 1.841, 0.32], [-7.971, 4.602, 2.277], [0.0, 1.841, 2.277], [-4.783, 4.602, 2.277], [-6.377, 1.841, 2.277], [-1.594, 4.602, 2.277], [-3.188, 1.841, 2.277], [-6.377, 0.0, 2.917], [-7.971, 2.761, 2.917], [-3.188, 0.0, 2.917], [-4.783, 2.761, 2.917], [0.0, 0.0, 2.917], [-1.594, 2.761, 2.917], [-6.38, 0.002, 4.883], [-7.965, 2.76, 4.868], [-3.196, -0.006, 4.87], [-4.793, 2.762, 4.875], [0.004, -0.001, 4.87], [-1.591, 2.762, 4.878], [-7.972, 4.593, 5.509], [0.015, 1.84, 5.499], [-4.79, 4.599, 5.514], [-6.384, 1.843, 5.526], [-1.593, 4.614, 5.495], [-3.198, 1.839, 5.48], [-9.54, 1.842, 7.452], [-3.198, 1.833, 7.427], [-6.388, 1.845, 7.495], [-1.592, 4.627, 7.455], [-4.792, 4.593, 7.482], [-7.978, 4.585, 7.463], [-1.592, 2.755, 7.998], [-6.406, -0.007, 8.103], [0.024, 0.011, 8.097], [-3.2, 0.011, 8.074], [-7.978, 2.77, 8.172], [-4.772, 2.738, 8.11], [-1.599, 2.779, 9.91], [-6.422, -0.028, 10.048], [-9.546, 0.023, 10.059], [-3.207, 0.013, 10.073], [-4.732, 2.716, 10.078], [-7.994, 2.767, 10.161], [-8.001, 4.62, 10.898], [-1.59, 4.592, 10.513], [-4.808, 4.588, 10.584], [-0.085, 1.862, 10.755], [-3.085, 1.851, 10.777], [-6.369, 1.814, 10.765], [-1.472, 2.117, 12.945], [-5.597, 4.124, 13.133], [-6.153, 1.267, 13.154], [-1.153, 4.833, 13.158], [-8.52, 1.863, 13.89], [-3.747, 1.488, 14.116], [-8.126, 4.666, 13.571], [-3.336, 4.045, 14.434], [-1.594, 0.644, 15.419], [-6.27, 2.91, 15.379], [-0.52, 3.413, 15.393], [-5.505, 5.624, 15.654], [-8.334, 1.35, 16.509], [-3.694, 2.2, 16.703], [-7.97, 4.351, 16.628], [-3.284, 4.795, 16.886], [-1.085, 2.062, 17.638], [-5.995, 1.539, 17.798], [-0.697, 4.975, 17.806], [-5.684, 4.078, 18.048], [-8.4, 2.99, 18.922], [-3.801, 0.631, 19.064], [-2.791, 3.401, 19.108], [-7.762, 5.763, 19.231], [-0.881, 1.364, 20.172], [-5.922, 2.134, 20.376], [-0.616, 4.333, 20.351], [-5.481, 4.774, 20.546], [-3.275, 2.028, 21.266], [-8.147, 1.526, 21.645], [-2.899, 4.98, 21.502], [-7.837, 4.065, 21.567]]}}], "notes_on_the_results": {"notes": ["the search could add or remove atoms at the chemical potentials given, as if from a reservoir, and the interface energy includes what that gained; had the two crystals been their only source, with pure elements left over, the same cells would give 1.92 J/m², or less if those elements reacted in turn"]}, "run_times": ["structure search with the learned potential PET-MAD, 2 runs (152 to 210 atoms): 501 to 1,299 s each on 16 vCPUs (AMD EPYC, Intel Xeon).", "r²SCAN relaxation in our DFT code, 2 runs (152 to 210 atoms): 347 to 410 s each on 16 vCPUs (Intel Xeon).", "r²SCAN single point in our DFT code (210 atoms): 416 s on 60 vCPUs (Intel Xeon).", "r²SCAN single point in our DFT code (152 atoms): 355 s on 16 vCPUs (Intel Xeon)."]}